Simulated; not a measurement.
{"formula": "Tl2HgUBr6", "space_group": "P1", "property": "magnetic ordering temperature, exchange couplings and magnons", "method": {"name": "r²SCAN+U (U = 1 eV on uranium) fit to collinear orders' energies, with a classical Monte Carlo", "program": "The DFT code and UppASD 6.0.2", "known_error": "Our tests had too few crystals with such spins to give its error."}, "notes": ["These values belong to the calculated collinear order, which may well not be the real one, and another order would have others.", "The couplings are from the energies of collinear orders, with the relaxed crystal held. 18 runs were made, in cells of up to 40 atoms. The k-meshes have 8 to 18 points.", "The Curie–Weiss temperature is much rougher than an ordering temperature, and can have the wrong sign where couplings compete.", "With the same couplings, quantum spins S would have mean-field and Curie–Weiss temperatures (S + 1)/S times as large as these classical ones.", "With a U the couplings and magnons may still be too strong. Classical spins order too low, which can hide that in the temperature.", "The remaining notes are on the crystal's structure and ground state.", "The ground state's moments on uranium are the spins alone, without the orbital moments that spin–orbit coupling brings. The real moments on uranium, and their order, may be quite different, or they may vanish.", "An order of f orbitals can distort a crystal far more here than it really does.", "In our tests on UO₂, CeO₂ and CeF₃, the gap in r²SCAN+U was about 1 to 3 eV too narrow (against the measured gaps in Chen and Kaltsoyannis, J. Phys. Chem. C 126, 11426, 2022; Lukens et al., Chemical Science, 2023; and Itoh et al., Journal of Luminescence, 2009).", "With spin–orbit coupling a gap in r²SCAN+U is usually too narrow, so it needn't be nearer the real one than the gap without.", "r²SCAN+U can choose the wrong magnetic order, or give one to a crystal that really has none."], "caution": "Some of these results are doubtful; see the notes after them.", "values": {"curie_temperature_K": null}, "structure": {"cell": {"a": 7.351, "b": 8.03, "c": 8.698, "alpha": 66.78, "beta": 65.7, "gamma": 68.49}, "sites": [["Tl", "1a", 0, 0, 0], ["Tl", "1a", 0.4204, 0.4198, 0.5898], ["Hg", "1a", 0.1807, 0.1389, 0.5351], ["U", "1a", 0.656, 0.6169, 0.0408], ["Br", "1a", 0.0566, 0.6614, 0.8497], ["Br", "1a", 0.2494, 0.6004, 0.235], ["Br", "1a", 0.5121, 0.9684, 0.831], ["Br", "1a", 0.6292, 0.7846, 0.2803], ["Br", "1a", 0.7005, 0.4232, 0.8174], ["Br", "1a", 0.8025, 0.2726, 0.2654]], "relaxed_in": "r²SCAN+U (U = 1 eV on uranium)", "starting_structure": "a calculated one from the Alexandria database"}, "ground_state": {"method": "r²SCAN+U", "program": "dft", "energy_above_hull_meV_per_atom": 69, "magnetic_order": "ferromagnetic", "kind_of_order_is_decided_in_this_method": false}, "notes_on_the_results": {"notes": ["Because of the f moments of U, none of the figures below is given as a value.", "They are fitted to E = −Σ J e·e over pairs of unit vectors, so a positive J favours parallel spins. There are 6 couplings, out to 9.2 Å, which take in those of longer bonds. The fit misses the energies by 0.00 meV per spin, where those energies span 0.06 meV per spin. The spins are U 2.0 μB, by the orders' net moments. Spin–orbit coupling is left out, and the functional describes the f moments of U badly, so what follows may be far from the truth.", "The chief couplings in meV, each with the first atom's number of such neighbours: U–U +0.01 (2 at 7.35 Å), 0.00 (2 at 8.03 Å), −0.01 (2 at 8.67 Å), +0.01 (2 at 8.70 Å), 0.00 (2 at 8.78 Å), 0.00 (2 at 9.22 Å).", "All of one atom's couplings add up to: U +0.05 meV.", "Cooled in UppASD, the model ends in another collinear order, 0.01 meV per spin below this order. That gain is 22.6% of the cooled state's energy. In that state the U–U pairs at 8.67 Å that are parallel in this order have a mean cosine of −1.00, and the U–U pairs at 9.22 Å that are parallel in this order have a mean cosine of −1.00.", "In a classical Monte Carlo (UppASD) the cooled state orders at 0.17 K, against 0.24 K in mean field. That state isn't the collinear order that was calculated. In one direction the order has next to no stiffness, so the Monte Carlo's figure depends much on the shape of the sample that was simulated, and isn't given as a value. The Curie–Weiss temperature is +0.19 K for these classical spins.", "The remaining notes are on the crystal's structure and ground state.", "The crystal's relaxation moved far from the starting structure.", "The crystal's relaxation began in space group R3 with 10 atoms in the primitive cell, and didn't keep that symmetry.", "The magnetic order is undecided, since the lowest states are too close to rank with confidence. The spins lie 7.4 Å or more apart and hardly couple, so they would be paramagnetic at all but the lowest temperatures.", "The gap depends on the order: in r²SCAN+U and on the same k-points, another state, with opposed spins and no net moment, has a gap that is 0.08 eV wider."]}, "run_times": {"this_property": ["r²SCAN+U single point, 18 runs (spin-polarised): from 41 s (20 atoms, 12 k-points) to 4.8 min (40 atoms, 8 k-points) on 16 vCPUs, summing to 28 min.", "UppASD, classical Heisenberg Monte Carlo temperature scan with the model's ground state (1 spin and 6 couplings per cell, supercells of some thousands of spins): 31 s on 16 vCPUs (AMD EPYC).", "Together these used 7.6 vCPU-hours."]}}